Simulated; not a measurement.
{"material": "amorphous SiO₂/largely crystalline HfO₂ with an oxide layer of 75% Dy and 25% Sr", "family": "dipole layers between amorphous silica and largely crystalline hafnia", "design": {"dopant": "Dy", "codopant": "Sr", "share": 25}, "added_cations_1e14_per_cm2": {"Dy": 5.44, "Sr": 1.81}, "method": "Learned potentials made this structure. NEP89 quenched the two films, and PET-MAD relaxed them, and then, with every mass set to 25 u, melted the middle of the stack at 5000 K, held it at 3200 K for 4.5 ps, cooled it to 1400 K in 9 ps and then to 100 K, and relaxed it. r²SCAN in our DFT code at 500 eV (PAW, Γ point, dipole correction) then relaxed it for up to 12 steps, towards 0.12 eV/Å. Atoms tagged 0 stayed where the potentials put them, and those tagged 2 moved as one body. The undoped stacks' and crystalline oxides' values were calculated beforehand in our DFT code, with the same PAW files. A threshold shift is the vacuum step of a blank, which is the same stack with a layer of HfO₂, less this stack's. The learned potential is poor for open 4f shells, so it melted Y in place of Dy, and only the DFT relaxation tells the two apart. There Dy is trivalent, with its 4f electrons held in the core, so their levels are left out of the gap.", "check_against_measurements": "This method missed its check: for six elements, differences between mean shifts were 0.32 V off, where 0.25 was allowed and predicting no change gives 0.44. That supports a large change's direction, and not its size. The other quantities are unchecked. Measured with Dy alone, in other stacks: about −0.25 V from a 1 nm cap, of which an unknown share reached the interface (Van Elshocht et al., Journal of Vacuum Science and Technology B 27, 209, 2009). Measured with Sr alone, in other stacks: the most negative of five caps of unknown dose (Kirsch et al., Applied Physics Letters, 2008), whose shifts were 0.25 to 0.6 V in size (Sivasubramani et al., VLSI Symposium 2007).", "limits": "There is no silicon channel, gate metal or fixed charge, and the layer was put at the interface by hand. The potentials have no explicit long-range electrostatics. PET-MAD's energies favour large dipoles more than r²SCAN's do, so it probably exaggerates differences between layers. The slab's free faces can set its gap. The melt's height is fixed by an assumed volume for each oxide, which the added thickness mostly repeats.", "note": "This is one small glass. Its step scatters from glass to glass by 0.6 to 1.2 V, depending on the layer, so only the mean of many is a prediction. A state's shares are as our DFT code divides it among the atoms, and another division would give other shares.", "caution": "Some of these results are doubtful; see the notes after them.", "zero_of_the_shifts": "The blank only adds HfO₂ to HfO₂, which should shift nothing, yet its vacuum step lies 0.26 ± 0.05 V from that of the stack with no layer, for an unknown cause. So the zero of these shifts is unsure by about that much, and those from the blank were mostly more negative than the measured ones.", "threshold_shift_of_all_cells_V": {"mean": -0.654, "standard_error": 0.077, "cells": 128, "mean_from_the_stack_with_no_layer": -0.39}, "r2SCAN": {"vacuum_step_hafnia_less_silica_eV": -2.025, "slab_gap_eV": 3.861, "highest_filled_state_shares": {"O": 0.96, "Si": 0.02, "Hf": 0.0, "Dy": 0.02, "Sr": 0.01}, "lowest_empty_state_shares": {"O": 0.39, "Si": 0.0, "Hf": 0.61, "Dy": 0.0, "Sr": 0.0}, "threshold_shift_V": 1.277, "largest_force_left_eV_per_angstrom": 0.117, "dopants": {"Dy": {"effective_coordination_number": 5.44, "oxygen_bond_angstrom": 2.256, "share_of_its_oxygens_on_Si": 0.64, "share_of_its_oxygens_on_Hf": 0.46}, "Sr": {"effective_coordination_number": 5.17, "oxygen_bond_angstrom": 2.495, "share_of_its_oxygens_on_Si": 0.91, "share_of_its_oxygens_on_Hf": 0.27}}, "Si_O_Si_bridges": 39, "oxygens_on_one_Si": 19, "O_O_bonds": 0}, "structure_from_the_learned_potentials": {"cell_angstrom": [10.5, 10.5, 28.0], "elements": "O Si Si O Si Si O O O O O O O O Si Si O Si O O Si O Si O O O O O O O O O Si Si Si Si O Si O O O O O O O O O Si Si Si O O Si O Si Si Si O O Si O Si O O O O O O O O Si O O O O Hf O Hf Hf O O Hf O O Hf O O O O O O O O O Hf O O O O Hf Hf O Hf Hf Hf O O Hf O Hf O O Hf Hf Hf O Hf O Hf Hf O Hf O O O O O O O O O O O O Hf O O Hf O O Hf Hf O O O O O O O O Dy Sr O Dy Dy O Sr Dy O O O Dy Dy", "tags": "0011110101001001111010101000011110000011100111111000010001011110000010012121122121112112222211121212122112222122222112121111111221211112222112121111111111111111111", "positions_angstrom": [[3.792, 8.636, 7.761], [7.759, 6.128, 6.028], [9.464, 0.92, 9.337], [6.286, 2.498, 12.635], [10.458, 8.732, 8.976], [1.38, 10.13, 11.35], [2.529, 9.743, 5.832], [4.022, 5.238, 10.012], [0.84, 8.974, 7.635], [9.726, 7.332, 9.06], [9.82, 1.981, 8.164], [0.315, 0.647, 6.144], [0.938, 8.869, 10.252], [5.934, 2.507, 5.738], [5.158, 8.145, 8.502], [6.732, 3.507, 11.414], [8.282, 3.553, 11.799], [3.176, 1.144, 9.13], [7.435, 4.838, 14.351], [5.305, 6.587, 8.12], [1.202, 2.257, 10.664], [7.894, 6.068, 7.639], [4.367, 5.549, 11.602], [7.062, 10.428, 5.692], [6.226, 2.976, 9.967], [6.581, 5.103, 5.58], [7.075, 1.338, 7.89], [5.059, 8.904, 5.455], [7.426, 7.683, 5.619], [5.291, 8.25, 10.046], [8.671, 10.093, 13.917], [5.903, 0.492, 10.518], [9.541, 4.386, 11.237], [0.003, 4.905, 6.167], [1.467, 10.311, 6.917], [2.9, 5.617, 5.961], [6.392, 8.9, 7.76], [5.436, 4.038, 6.045], [10.138, 5.134, 12.494], [4.559, 7.012, 12.195], [8.384, 1.332, 10.375], [0.161, 3.307, 6.014], [8.515, 2.015, 5.841], [3.261, 4.804, 12.586], [1.618, 1.504, 12.06], [0.49, 0.907, 10.038], [2.607, 2.549, 9.855], [4.71, 0.18, 14.724], [6.099, 1.459, 9.24], [7.073, 1.446, 6.271], [10.377, 5.223, 7.766], [4.625, 1.343, 8.469], [3.629, 8.592, 6.125], [8.813, 5.165, 10.014], [6.535, 8.962, 6.121], [9.963, 1.967, 6.544], [4.356, 5.309, 8.385], [0.281, 3.485, 10.572], [9.2, 5.596, 5.446], [7.516, 6.073, 15.465], [2.98, 0.079, 10.35], [9.759, 9.126, 13.199], [9.299, 9.874, 8.889], [1.372, 5.433, 5.493], [4.016, 4.548, 5.374], [2.956, 5.472, 7.587], [5.168, 4.098, 7.661], [2.117, 0.875, 7.99], [4.913, 9.134, 15.167], [3.246, 7.139, 5.553], [9.157, 5.873, 8.619], [5.947, 4.928, 11.719], [4.42, 7.227, 22.626], [2.779, 3.937, 16.922], [0.922, 10.041, 22.581], [6.171, 9.829, 18.568], [6.174, 3.026, 16.867], [0.922, 3.422, 21.091], [4.422, 8.673, 21.104], [4.722, 0.766, 18.364], [6.174, 4.836, 20.609], [2.681, 5.155, 18.563], [7.851, 3.524, 18.898], [7.902, 6.064, 18.69], [4.421, 3.421, 21.093], [8.345, 2.556, 15.271], [6.232, 8.438, 17.187], [6.174, 10.086, 20.619], [0.921, 4.787, 22.566], [7.919, 10.041, 22.58], [7.924, 4.788, 22.566], [2.672, 4.835, 20.61], [4.417, 3.68, 18.928], [6.349, 5.755, 16.536], [2.773, 9.995, 18.442], [7.919, 1.983, 22.622], [7.181, 7.402, 14.627], [7.919, 7.228, 22.625], [9.468, 8.94, 16.699], [6.171, 6.083, 22.196], [2.798, 4.651, 14.796], [4.42, 1.981, 22.624], [0.922, 8.675, 21.106], [0.963, 2.688, 17.121], [8.194, 2.336, 17.241], [2.672, 2.306, 20.809], [9.672, 7.56, 20.814], [7.921, 8.674, 21.105], [9.67, 10.087, 20.624], [6.219, 5.002, 18.408], [6.171, 7.56, 20.813], [2.671, 10.088, 20.622], [9.671, 6.082, 22.196], [9.67, 0.84, 22.205], [2.671, 6.083, 22.196], [0.911, 9.239, 18.912], [9.644, 5.217, 18.515], [0.921, 1.983, 22.621], [9.568, 9.933, 18.356], [6.171, 0.836, 22.203], [2.294, 1.379, 17.846], [6.424, 3.009, 14.688], [4.37, 6.196, 18.228], [4.27, 0.384, 13.221], [0.987, 3.73, 18.946], [1.161, 3.155, 15.148], [9.72, 3.846, 17.036], [9.67, 2.308, 20.81], [4.425, 10.039, 22.578], [4.46, 3.402, 14.733], [4.422, 4.787, 22.566], [2.678, 8.624, 16.924], [0.926, 6.188, 18.061], [4.368, 8.827, 19.0], [4.438, 7.66, 16.605], [9.672, 4.835, 20.609], [6.17, 2.308, 20.81], [7.92, 3.422, 21.092], [2.672, 7.561, 20.814], [7.547, 0.432, 17.467], [4.222, 2.306, 17.223], [2.671, 0.838, 22.204], [7.971, 8.984, 19.11], [0.921, 7.227, 22.625], [3.813, 0.975, 15.792], [9.99, 1.325, 17.668], [1.114, 5.791, 14.731], [6.245, 0.877, 14.82], [9.071, 6.105, 15.983], [9.071, 7.91, 12.357], [9.854, 4.39, 14.625], [3.829, 2.36, 12.211], [0.328, 8.462, 14.194], [7.02, 7.219, 12.433], [4.399, 9.287, 11.668], [6.438, 9.175, 12.559], [1.266, 7.004, 12.406], [7.402, 9.44, 15.517], [2.287, 9.187, 12.297], [10.384, 10.181, 12.12], [3.666, 6.268, 15.448], [0.614, 7.572, 16.095], [7.464, 0.477, 12.179]]}, "structure_after_r2SCAN": {"cell_angstrom": [10.5, 10.5, 28.0], "elements": "O Si Si O Si Si O O O O O O O O Si Si O Si O O Si O Si O O O O O O O O O Si Si Si Si O Si O O O O O O O O O Si Si Si O O Si O Si Si Si O O Si O Si O O O O O O O O Si O O O O Hf O Hf Hf O O Hf O O Hf O O O O O O O O O Hf O O O O Hf Hf O Hf Hf Hf O O Hf O Hf O O Hf Hf Hf O Hf O Hf Hf O Hf O O O O O O O O O O O O Hf O O Hf O O Hf Hf O O O O O O O O Dy Sr O Dy Dy O Sr Dy O O O Dy Dy", "tags": "0011110101001001111010101000011110000011100111111000010001011110000010012121122121112112222211121212122112222122222112121111111221211112222112121111111111111111111", "positions_angstrom": [[3.792, 8.636, 7.761], [7.759, 6.128, 6.028], [9.49, 0.922, 9.353], [6.344, 2.609, 12.678], [10.484, 8.736, 8.989], [1.468, 10.129, 11.321], [2.529, 9.743, 5.832], [4.065, 5.227, 10.033], [0.84, 8.974, 7.635], [9.736, 7.324, 9.052], [9.82, 1.981, 8.164], [0.315, 0.647, 6.144], [0.993, 8.86, 10.24], [5.934, 2.507, 5.738], [5.158, 8.145, 8.502], [6.808, 3.546, 11.402], [8.37, 3.551, 11.805], [3.176, 1.15, 9.127], [7.602, 4.94, 14.383], [5.305, 6.587, 8.12], [1.253, 2.252, 10.698], [7.894, 6.068, 7.639], [4.488, 5.559, 11.599], [7.062, 10.428, 5.692], [6.273, 2.997, 9.983], [6.581, 5.103, 5.58], [7.075, 1.338, 7.89], [5.059, 8.904, 5.455], [7.426, 7.683, 5.619], [5.293, 8.267, 10.037], [8.752, 10.122, 13.846], [5.854, 0.558, 10.559], [9.623, 4.411, 11.258], [0.003, 4.905, 6.167], [1.467, 10.311, 6.917], [2.9, 5.617, 5.961], [6.392, 8.9, 7.76], [5.436, 4.038, 6.045], [10.19, 5.179, 12.527], [4.601, 7.023, 12.195], [8.375, 1.312, 10.392], [0.161, 3.307, 6.014], [8.515, 2.015, 5.841], [3.492, 4.744, 12.662], [1.688, 1.534, 12.059], [0.505, 0.954, 10.054], [2.64, 2.557, 9.853], [4.918, 0.22, 14.763], [6.099, 1.477, 9.241], [7.073, 1.446, 6.271], [10.377, 5.223, 7.766], [4.625, 1.343, 8.469], [3.629, 8.592, 6.125], [8.858, 5.174, 10.036], [6.535, 8.962, 6.121], [9.963, 1.967, 6.544], [4.356, 5.309, 8.385], [0.337, 3.554, 10.64], [9.2, 5.596, 5.446], [7.733, 6.181, 15.49], [2.992, 0.079, 10.346], [9.84, 9.144, 13.143], [9.329, 9.88, 8.922], [1.372, 5.433, 5.493], [4.016, 4.548, 5.374], [2.956, 5.472, 7.587], [5.168, 4.098, 7.661], [2.117, 0.875, 7.99], [5.171, 9.178, 15.184], [3.246, 7.139, 5.553], [9.157, 5.873, 8.619], [6.095, 5.009, 11.671], [4.69, 7.368, 22.658], [2.995, 4.06, 16.961], [1.192, 10.182, 22.613], [6.429, 9.955, 18.597], [6.464, 3.159, 16.922], [1.192, 3.562, 21.123], [4.692, 8.814, 21.136], [5.021, 0.882, 18.301], [6.444, 4.977, 20.641], [2.932, 5.27, 18.59], [8.148, 3.628, 18.942], [8.15, 6.149, 18.707], [4.691, 3.562, 21.125], [8.56, 2.642, 15.286], [6.479, 8.551, 17.237], [6.443, 10.227, 20.651], [1.191, 4.928, 22.598], [8.189, 10.182, 22.612], [8.194, 4.929, 22.598], [2.942, 4.976, 20.642], [4.668, 3.788, 18.946], [6.568, 5.9, 16.574], [3.055, 10.116, 18.436], [8.189, 2.124, 22.654], [7.409, 7.514, 14.657], [8.189, 7.369, 22.656], [9.752, 9.037, 16.725], [6.44, 6.224, 22.228], [3.021, 4.716, 14.838], [4.689, 2.122, 22.656], [1.192, 8.816, 21.138], [1.216, 2.786, 17.175], [8.453, 2.443, 17.273], [2.942, 2.447, 20.841], [9.942, 7.701, 20.846], [8.191, 8.815, 21.137], [9.94, 10.228, 20.656], [6.458, 5.091, 18.432], [6.44, 7.701, 20.845], [2.94, 10.228, 20.654], [9.94, 6.223, 22.228], [9.94, 0.98, 22.237], [2.941, 6.224, 22.228], [1.19, 9.371, 18.942], [9.888, 5.303, 18.541], [1.191, 2.124, 22.652], [9.84, 10.036, 18.377], [6.44, 0.977, 22.235], [2.569, 1.514, 17.895], [6.648, 3.095, 14.725], [4.622, 6.306, 18.281], [4.49, 0.411, 13.25], [1.231, 3.851, 18.986], [1.404, 3.241, 15.195], [9.968, 3.935, 17.044], [9.94, 2.449, 20.842], [4.695, 10.18, 22.61], [4.672, 3.394, 15.012], [4.692, 4.928, 22.598], [2.936, 8.698, 16.953], [1.164, 6.285, 18.06], [4.629, 8.963, 19.043], [4.699, 7.739, 16.633], [9.942, 4.976, 20.64], [6.439, 2.448, 20.842], [8.19, 3.563, 21.123], [2.942, 7.702, 20.846], [7.831, 0.528, 17.485], [4.461, 2.435, 17.153], [2.941, 0.979, 22.236], [8.242, 9.111, 19.141], [1.191, 7.368, 22.657], [3.997, 0.969, 15.845], [10.252, 1.427, 17.705], [1.344, 5.853, 14.736], [6.447, 0.948, 14.85], [9.29, 6.175, 15.993], [9.156, 7.935, 12.29], [10.072, 4.461, 14.679], [3.911, 2.312, 12.168], [0.377, 8.447, 14.166], [7.146, 7.225, 12.474], [4.47, 9.291, 11.68], [6.52, 9.158, 12.508], [1.384, 7.02, 12.396], [7.66, 9.541, 15.593], [2.373, 9.194, 12.301], [10.5, 10.19, 12.113], [3.901, 6.332, 15.494], [0.872, 7.665, 16.084], [7.436, 0.514, 12.216]]}, "notes_on_the_results": {"known_limit": "Where our DFT code holds a lanthanide's 4f shell in the core, it uses pslibrary's PAW files with an added f projector. That projector was set by agreement with VASP, so a repeat in VASP isn't wholly independent. "}, "run_times": ["melt and quench of 2 cells with the learned potential PET-MAD, 64 runs (163 atoms): 3,008 to 5,317 s each on 4 vCPUs (AMD EPYC, Intel Xeon).", "r²SCAN relaxation in our DFT code, 128 runs (163 atoms): 132 to 800 s each on 16 vCPUs (AMD EPYC, Intel Xeon).", "HSE06 single point in our DFT code, 4 runs (163 atoms): 485 to 1,202 s each on 16 vCPUs (AMD EPYC, Intel Xeon)."]}